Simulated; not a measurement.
{"material": "amorphous Si₆₈Y₂₀Al₁₂ oxynitride with 60% N", "nominal_atomic_percent": {"Al": 4.97, "N": 35.16, "O": 23.44, "Si": 28.15, "Y": 8.28}, "how_its_cells_were_made": "The learned potential PET-MAD-S 1.6 cooled 6 melts of about 100 atoms (starting temperature 3800 to 4100 K) at 84 to 91 K/ps, with its pressure corrected to DFT's, to 45% of their starting temperature, and then to 300 K in a few ps. VASP, in r²SCAN+rVV10 without spin, then relaxed each glass's atoms and volume at 0 K. Springs kept the hot anions from pairing. So fast a quench leaves more disorder than a real glass has, and the composition may really crystallise or unmix.", "cells": 6, "density": {"method": "The volume that VASP's r²SCAN+rVV10 gave after the learned potential's quench.", "known_error": "It was 4% from the measured density (root mean square) in 45 oxide glasses and dense films.", "g_per_cm3": 3.44}, "thermal_conductivity": {"method": "Calculated by the harmonic theory of Allen and Feldman, in r²SCAN+rVV10 without spin, by our plane-wave PAW DFT code. That relaxed each cell's atoms again at its volume, to 0.003 eV/Å, and found its force constants by perturbation theory, at 500 eV and Γ. They were interpolated to 4×4×4 wavevectors, with the long-ranged forces of the Born charges. A mode's diffusivity sums its couplings to the others by the heat flux, and we gave that sum's delta function a Gaussian's standard deviation of 1.5 to 1.6 meV, which is four spacings of the lower half of the modes. The modes have Bose–Einstein statistics, and the structure is frozen at every temperature. Anharmonicity, the long free paths of sound waves, any electrons' heat and a film's interfaces are left out.", "known_error": "It usually reads low, and it failed its check on films. For about 55 bulk oxide glasses at room temperature, it gave a median 0.8 of the measured value, and 0.65 to 1.1 for eight in ten. About a quarter of those were measured as diffusivities, which we multiplied by our own heat capacities. For 19 oxide and nitride films the median was 0.8 too, but that range was 0.5 to 1.6, and it predicted the changes between one laboratory's films no better than assuming none. In–Zn and In–Ga–Zn oxides read 0.45 to 0.75, and no oxide of Hf or Zr could be checked. Other temperatures are nearly unchecked, and the cold values can be much lower still, as Si₃N₄'s was at 100 K.", "numerical_tests": "In tests on three to fourteen oxide cells each, other k-points, a higher cutoff or HSE06 moved the value at 300 K by under 2%. Twice the atoms moved Al₂O₃'s by 2%, and SiO₂'s by −1 ± 8%. VASP's force constants, with our own sum, agreed within 3% in two cells.", "at_300_k_w_per_m_k": 1.01, "its_standard_error_over_the_cells": 0.01, "by_cell_at_300_k_w_per_m_k": {"1": 1.0, "2": 1.06, "3": 1.04, "4": 0.992, "5": 0.972, "6": 0.972}, "thermal_diffusivity_at_300_k_mm2_per_s": 0.484, "by_temperature_w_per_m_k": {"100 K": 0.412, "150 K": 0.627, "200 K": 0.791, "250 K": 0.913, "300 K": 1.01, "400 K": 1.13, "500 K": 1.2, "600 K": 1.25}}, "minimum_thermal_conductivity": {"method": "Cahill and Pohl's formula, for comparison, with the speeds of sound from Voigt's averages of VASP's r²SCAN+rVV10 elastic constants. For those a learned potential proposed how the ions follow a strain.", "known_error": "For about 75 oxides and nitrides, the value at 300 K was a median 1.0 times the measured one, and 0.7 to 1.6 for eight in ten. Such cells' Young's moduli average about a fifth under the measured ones, so the speeds are probably a tenth low.", "longitudinal_and_transverse_speeds_km_per_s": [7.7, 4.27], "at_300_k_w_per_m_k": 1.3, "at_high_temperature_w_per_m_k": 1.7}, "thermodynamics": {"method": "Our harmonic sums over the same r²SCAN+rVV10 modes of our DFT code, at constant volume.", "known_error": "They weren't checked against measurements. They leave out anharmonicity, expansion, the glass transition and the configurational entropy.", "heat_capacity_j_per_g_k": {"100 K": 0.19, "150 K": 0.318, "200 K": 0.43, "250 K": 0.525, "300 K": 0.604, "400 K": 0.719, "500 K": 0.794, "600 K": 0.843}, "vibrational_entropy_at_300_k_j_per_k_and_mole_of_atoms": 13.3, "zero_point_energy_mev_per_atom": 98.6}, "vibrations": {"method": "Our sums over the same harmonic r²SCAN+rVV10 modes and Allen–Feldman diffusivities of our DFT code, with the cells pooled. A participation ratio is 1 where all atoms share a mode's energy equally.", "known_error": "They weren't checked against measurements. In four cells of various glasses, VASP's wavenumbers agreed within about 5 cm⁻¹ (root mean square). So small a cell describes the lowest band poorly, and overstates a localised mode's participation ratio.", "columns": ["per cent of the modes", "their mean diffusivity in mm²/s", "per cent of the conductivity at 300 K", "their mean participation ratio at Γ", "per cent of the infrared intensity at Γ, by the Born charges of every cell"], "by_wavenumber_per_cm": {"0 to 100": [3.6, 0.928, 11.0, 0.13, 0.4], "100 to 200": [11.7, 0.606, 22.9, 0.28, 2.2], "200 to 300": [12.3, 0.558, 20.7, 0.45, 3.1], "300 to 400": [13.1, 0.51, 18.0, 0.47, 4.5], "400 to 500": [11.9, 0.437, 12.2, 0.45, 8.8], "500 to 600": [8.9, 0.36, 6.3, 0.39, 7.4], "600 to 700": [8.1, 0.269, 3.5, 0.32, 7.5], "700 to 800": [7.8, 0.207, 2.0, 0.26, 14.9], "800 to 900": [6.9, 0.193, 1.3, 0.2, 18.2], "900 to 1000": [6.9, 0.213, 1.1, 0.17, 17.1], "1000 to 1100": [5.8, 0.227, 0.7, 0.14, 10.8], "1100 to 1200": [2.7, 0.154, 0.2, 0.06, 4.1], "1200 to 1300": [0.5, 0.04, 0.0, 0.02, 0.9]}}, "dielectric_response": {"method": "Perturbation theory in r²SCAN+rVV10 by our DFT code, on a shifted 2×2×2 mesh, with the ions' part from the harmonic modes at Γ. One soft mode can dominate that part in a cell, so these are medians over every cell.", "known_error": "These weren't themselves checked against measurements. In 356 oxide cells both constants were a median 2% above those of a method in VASP, whose static constant erred by about 25% against measured oxides. That one was 1.6 to 1.8 times too high for five of nine films with much La or Zr, and only 0.4 to 0.6 of the four highest measured constants, those of Nb₂O₅, SrTa₂O₆, LaLuO₃ and a bismuth borate.", "electronic_dielectric_constant": 3.74, "static_dielectric_constant": 10.3, "mean_born_charges_e": {"Al": 2.74, "N": -2.44, "O": -2.08, "Si": 3.2, "Y": 3.67}}, "run_times": ["r²SCAN+rVV10 relaxation, perturbation theory with a field and Allen–Feldman sums in our DFT code, 6 runs (99 to 104 atoms): 383 to 427 s each on 16 vCPUs (AMD EPYC)."]}